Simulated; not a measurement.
{"formula": "Ca4PtAgAu2", "space_group": "R-3m", "property": "electric field gradients and quadrupole couplings", "method": {"name": "r²SCAN", "program": "dft", "known_error": "In our tests on 74 crystals, 83 quadrupole couplings of various elements lay typically 10% from the measured ones, and within 25% four times in five, though small ones can be far off."}, "notes": ["Spin–orbit coupling is left out, which can move the gradients at and beside Pt and Au. In our tests it moved some heavy elements' by next to nothing, and Bi's in Bi₂Se₃ by over half."], "caution": "Some of these results are doubtful; see the notes after them.", "structure": {"cell": {"a": 5.079, "c": 24.794}, "sites": [["Ca", "6c", 0, 0, 0.12], ["Ca", "6c", 0, 0, 0.3702], ["Pt", "3a", 0, 0, 0], ["Ag", "3b", 0, 0, 0.5], ["Au", "6c", 0, 0, 0.2452]], "relaxed_in": "r²SCAN", "starting_structure": "a calculated one from the Alexandria database"}, "values": {"sites": null}, "ground_state": {"method": "r²SCAN", "program": "dft", "energy_above_hull_meV_per_atom": 39, "magnetic_order": "none"}, "notes_on_the_results": {"notes": ["The gradients are for atoms at rest. Vzz is the tensor's principal value of largest size, in 10²¹ V/m², and η its asymmetry. C_Q is the size of eQVzz/h, for ¹⁹⁷Au, which has spin 3/2 and Q = +547 mb (Stone, IAEA, INDC(NDS)-0833, 2021). A site's number counts its element's sites in the structure's order. None is given as a value, since a gradient at Au didn't settle.", "The gradient at Au didn't settle, since its Vzz of about +0.17 changes by 0.13 on a coarser mesh of k-points.", "Vzz at other sites: Ca1 −0.64, Ca2 +0.58, Pt +3.63, Ag −0.49.", "At another element's site that isn't called unsure, a coarser mesh of k-points may change the gradient by up to a quarter, or by 0.04 × 10²¹ V/m² where it is small."]}, "run_times": {"this_property": ["r²SCAN single point with electric field gradients, 2 runs (8 atoms, 800 eV cutoff): 22 s (1,323 k-points) and 45 s (2,048 k-points) on 16 vCPUs (AMD EPYC)."]}}